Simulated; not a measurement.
{"formula": "CrCoNiRh", "space_group": "Pmmm", "property": "magnetic ground state among collinear orders", "method": {"name": "r²SCAN", "program": "dft", "known_error": "On metals of V to Ni other than oxides and halides in our tests, it told rightly whether a magnet has a net moment or is an antiferromagnet in 82 of 96, made strong magnets' net moments 14% too large on average, and gave moments to 13 of 22 that have no magnetic order. Its competing phases and elements may have used any of our builds. Put on one zero, their energies agreed within 0.13 meV per atom in nine of ten, but about one magnetic run in fifty ended in another state."}, "notes": ["The moments are spins alone, and a site's is that within a sphere whose radius is about 0.4 of its atom's shortest bond.", "The polarisation is averaged over about 0.1 eV.", "Moments that are too large can reverse the polarisation's sign, as they do in iron.", "r²SCAN puts the magnetic metals Cr, Fe and Co too low in energy beside many of their compounds, so one that has been made can seem unstable, most of all where that element is among its competing phases.", "In our tests r²SCAN made most magnetic metals' net moments too large, a few by over half. A weak moment can be several times too large, and even a large one may not be real."], "caution": "Some of these results are doubtful; see the notes after them.", "values": {"magnetic_order": "ferrimagnetic", "kind_of_order_is_decided_in_this_method": true, "net_moment_μB_per_formula_unit": 0.25, "magnetisation_T": 0.061, "site_moments_μB": {"Cr": 2.77, "Co": -1.92, "Ni": -0.46, "Rh": -0.48}, "spin_polarisation_at_fermi_level_percent": 86, "list_of_orders": [{"order": "the ground state's order (spins opposed in all of the Co–Cr pairs at 2.59 Å and none of the Cr–Cr pairs at 3.61 Å)", "energy_meV_per_magnetic_atom": -204}, {"order": "spins opposed in half of the Co–Cr pairs at 2.59 Å and all of the Cr–Cr pairs at 3.61 Å", "energy_meV_per_magnetic_atom": -84}, {"order": "spins opposed in none of the Co–Cr pairs at 2.59 Å and all of the Cr–Cr pairs at 3.61 Å", "energy_meV_per_magnetic_atom": -53}, {"order": "parallel spins (1.5 μB on Co)", "energy_meV_per_magnetic_atom": 0}]}, "structure": {"cell": {"a": 3.698, "b": 3.614, "c": 3.631}, "sites": [["Cr", "1a", 0, 0, 0], ["Co", "1d", 0.5, 0, 0.5], ["Ni", "1g", 0, 0.5, 0.5], ["Rh", "1f", 0.5, 0.5, 0]], "relaxed_in": "r²SCAN", "starting_structure": "a calculated one from the Alexandria database"}, "ground_state": {"method": "r²SCAN", "program": "dft", "energy_above_hull_meV_per_atom": 65}, "notes_on_the_results": {"notes": ["By their coarse meshes of k-points, the list's energies can be several meV off.", "Spins are opposed in all of the Co–Cr pairs at 2.59 Å and in none of the Co–Co pairs at 3.61 Å.", "This is the lowest state found from 18 collinear starts. The list's distances and energies, per Cr or Co atom, are from rougher runs with fewer k-points, on one structure close to the final one. With the two compared states relaxed and with the full k-points, this state lies 193 meV per Cr or Co atom below parallel spins. The list leaves out further states, from −42 up."]}}